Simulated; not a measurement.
{"formula": "CsAgF5", "space_group": "Immm", "property": "effective masses", "method": {"name": "r²SCAN without spin–orbit coupling or phonons, as the bare bands' conductivity masses, averaged over each edge's carriers at 300 K", "program": "The DFT code and BoltzTraP2 26.3.1", "known_error": "We have no test on magnets, whose masses depend strongly on the functional."}, "notes": ["A carrier's mass is the harmonic mean over directions.", "The distance to the next band is the least at one k-point, among the states within 0.1 eV of the edge.", "The moments are held in their order, which a real crystal may have lost at 300 K. Another order, even of nearly the same energy, can halve or double a heavy mass.", "The remaining notes are on the crystal's structure and ground state.", "r²SCAN can choose the wrong magnetic order, or give one to a crystal that really has none."], "caution": "Some of these results are doubtful; see the notes after them.", "structure": {"cell": {"a": 4.214, "b": 6.814, "c": 8.708}, "sites": [["Cs", "2a", 0, 0, 0], ["Ag", "2c", 0.5, 0.5, 0], ["F", "2d", 0.5, 0, 0.5], ["F", "8l", 0, 0.2014, 0.3478]], "relaxed_in": "r²SCAN", "starting_structure": "a calculated one from the Alexandria database"}, "values": {"electron_mass_mₑ": 0.15, "electron_masses_by_direction_mₑ": {"along a": 0.049, "along c": 17, "along b": 32}, "electron_density_of_states_mass_mₑ": 2.5, "effective_density_of_conduction_states_at_300_K_per_cm3": 9.8e+19, "distance_to_the_next_conduction_band_of_its_spin_eV": 1.2, "hole_mass_mₑ": 0.13, "hole_masses_by_direction_mₑ": {"along a": 0.043, "along c": 20, "along b": 36}, "hole_density_of_states_mass_mₑ": 2.4, "effective_density_of_valence_states_at_300_K_per_cm3": 9.2e+19, "distance_to_the_next_valence_band_of_its_spin_eV": 0.74}, "ground_state": {"method": "r²SCAN", "program": "dft", "energy_above_hull_meV_per_atom": 6, "magnetic_order": "antiferromagnetic"}, "notes_on_the_results": {"notes": ["The gap of these bands, 0.15 eV, is well under HSE06's, 1.37, so a light band's mass is probably too light.", "The magnetic cell is twice as large as the crystal's primitive cell. That folds the bands, so the next band can be the same one, brought from another wavevector.", "The interpolation failed our checks on a uniform k-mesh of 245 points, so these masses are from one of 1,800, with any finer points near the band edges.", "A check of the slopes at some points suggests that the interpolation makes the electrons about 10% too heavy.", "A check of the slopes at some points suggests that the interpolation makes the holes about 10% too heavy.", "The remaining notes are on the crystal's structure and ground state.", "The crystal's relaxation began in space group C2/m with 7 atoms in the primitive cell, and ended within 0.03 Å of the higher symmetry of space group Immm.", "In r²SCAN, a gap as narrow as this crystal's is often half the real one, or less."]}, "run_times": {"this_property": ["r²SCAN single point with band energies, 24 runs (14 atoms, 360 k-points, spin-polarised): from 20 s (bands at 123 k-points) to 3.0 min (bands at 546 k-points) on 16 vCPUs, summing to 34 min.", "BoltzTraP2, band interpolation and Boltzmann transport (14 atoms, 4 bands, 639 irreducible k-points): 9 s on 4 vCPUs (AMD EPYC).", "BoltzTraP2, band interpolation and Boltzmann transport, 2 runs (14 atoms, 4 bands): 26 s (1,826 irreducible k-points) and 6.6 min (5,266 irreducible k-points) on 32 vCPUs.", "Together these used 13 vCPU-hours."]}}